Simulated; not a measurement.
{"formula": "K3Hg11", "space_group": "Immm", "property": "Bader charges", "method": {"name": "r²SCAN, with Bader's analysis of the density", "program": "our DFT code", "known_error": "In our tests on over 100 crystals, our DFT code's and VASP's mean charges of an element differed by 0.01 e in the median, and by about 0.3 e at most, in perchlorates, where our DFT code's match a calculation with all the electrons."}, "notes": ["Sites are numbered by element in the order of the structure's list, and are given only where an element's atoms differ by 0.05 e or more.", "A Bader charge is not an oxidation state: in a salt it's usually smaller, and in an alloy it also counts how the atoms share the space.", "Our own script averages the atoms' charges, and gives any maximum of the density on a bond between two like atoms of a non-metal or metalloid to those atoms.", "Electrons between the atoms, as in an electride, count as an atom's unless the density has a maximum there.", "The values leave out spin–orbit coupling."], "caution": "The crystal's structure or ground state is in some doubt; see the notes after the results.", "values": {"mean_charges_e": {"K": 0.79, "Hg": -0.22}, "charges_of_unlike_sites_e": {"Hg1": -0.16, "Hg2": -0.17, "Hg3": -0.21, "Hg4": -0.26}, "mean_basin_volumes_Å3": {"K": 22.1, "Hg": 31.5}}, "structure": {"cell": {"a": 5.199, "b": 10.525, "c": 15.074}, "sites": [["K", "2a", 0, 0, 0], ["K", "4i", 0, 0, 0.3018], ["Hg", "2d", 0.5, 0, 0.5], ["Hg", "4h", 0, 0.1954, 0.5], ["Hg", "8l", 0, 0.2886, 0.1384], ["Hg", "8l", 0, 0.3593, 0.3344]], "relaxed_in": "r²SCAN", "starting_structure": "a measured one from the Crystallography Open Database"}, "ground_state": {"method": "r²SCAN", "program": "our DFT code", "energy_above_hull_meV_per_atom": 9, "magnetic_order": "none"}, "notes_on_the_results": {"notes": ["The remaining notes are on the crystal's structure and ground state.", "Its volume ends 8% larger than in the measured structure from which it began, which is beyond the usual error."]}, "run_times": {"this_property": ["Our DFT code, r²SCAN single point with Bader charges (14 atoms, 288 k-points): 22 s on 16 vCPUs (AMD EPYC)."]}}